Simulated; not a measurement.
{"property": "adsorption energy", "adsorbate": "Ti(NMe2)4", "adsorbate_name": "tetrakis(dimethylamido)titanium", "adsorbate_formula": "C8H24N4Ti", "surface": "bare NiAl(110)", "series": ["Adsorption of compounds of Ti on bare NiAl(110), changing the ligands", "Adsorption of the compounds M(NMe2)4 on bare NiAl(110), changing the central atom M", "Adsorption of Ti(NMe2)4 on bare silicides and aluminides, changing the compound"], "definition": "The energy of the slab with one adsorbate, less those of the relaxed clean slab and the free adsorbate, so that a negative one means binding. It has no zero-point, thermal or spin–orbit term.", "method": "Plane-wave PAW DFT, with a dipole correction and Gaussian smearing of 0.2 eV, extrapolated to none. r²SCAN+rVV10 relaxed the slabs at a cutoff of 570 eV with a shifted 2×2 mesh, and their energies are single points with a Γ-centred 3×3 mesh. rev-vdW-DF2 and vdW-DF2 each relaxed the lowest structure and its references again, with no search of its own (so a looser form may be lower in it) and with the slab scaled to its own lattice, at 510 eV (570 for vdW-DF2). The free adsorbate is in a box, at Γ with 0.01 eV of smearing, relaxed from a conformer that the learned potential OrbMol chose. The DFT code's cutoffs are the middle of a smooth edge, and its single points have its search for lower electronic states. The slab's runs have no spin, and that with the adsorbate was tested for a magnetic state.", "slab": "The slab was cut from the bulk crystal, with 4 atomic layers. The lowest 2 are held at the bulk's places. Its cell has 32 Ni and 32 Al, and one adsorbate on one side, which is 1.08 per nm².", "search": "The learned potential PET-MAD with D3 and another learned potential proposed poses from 240 starts and 48 further moves. DFT took a few steps in 10 trials, and went on to relax 2. The search was for the whole molecule, and didn't look for its reactions, whose products may lie much lower. Starts were put in contact, so a barrier may lie between the gas and a structure here.", "known_errors": "Against 16 measured energies of NH₃ and small organic molecules on Cu, Ag, Au and Pt, r²SCAN+rVV10 failed our check. It missed them by 0.22 eV on average (31% of their mean), always binding too strongly, and changes between like cases by 0.22 eV (42%). The other methods' errors in the energies were 11% in rev-vdW-DF2, 34% in vdW-DF2 and 55% in RPBE (4 cases). None of those adsorbates had Ti. Against the RPA on its own structures, on Cu, Ru, Mo and TiN, r²SCAN+rVV10 bound molecules more strongly by 0.42 eV on average (44%, in 38 cases), and atoms and radicals by 0.45 eV (12%, in 17). rev-vdW-DF2 did so by 21% and 13%. In 70 random cases, two searches that were at least as thorough as this one differed by over 0.05 eV in five (by up to 1.2 eV, or about 50%), and in a sixth only one of them found a minimum with the molecule whole. So a lower structure is missed in a few per cent or more. In 25 cases, 1.3 to 2 times the area moved the energy by 0.02 eV on average (1%), and 0.19 at most. On ten metallic faces two more held layers moved CO's and O's energies by 0.06 eV on average (2%), and by 0.13 at most.", "adsorption_energy_eV": {"r²SCAN+rVV10": -1.77, "rev-vdW-DF2": -1.54, "vdW-DF2": -0.78}, "agreement": "The 3 functionals agree on the sign. They span 0.99 eV, or 56% of r²SCAN+rVV10's value.", "log10_of_the_desorption_rate_per_s": {"about": "Only an estimate, which takes the binding energy for the barrier. Its prefactor of 1e16 per second is assumed, and could be off by two or three powers of ten. Each 0.1 eV of error in the energy is about another, and r²SCAN+rVV10 mostly binds too strongly, so the true rate is probably higher, and may lie outside the range. A reaction may come first.", "150 °C": {"r²SCAN+rVV10": -5, "range_over_the_functionals": [-5, 7]}, "300 °C": {"r²SCAN+rVV10": 0, "range_over_the_functionals": [0, 9]}}, "in_r²SCAN+rVV10": {"geometry": {"about": "A bond here is a distance within 0.4 Å of the sum of two covalent radii, or 0.3 Å with H.", "binding": "2 of its N are each bonded to 1 Al of the surface; its Ti is bonded to 2 Ni of the surface.", "bonds_to_the_surface": {"adsorbate N (which had bonds to 2 C and 1 Ti) to surface Al": {"ang": [1.99, 1.99], "bond_index_ICOBI": [0.52, 0.52]}, "adsorbate Ti (which had bonds to 4 N) to surface Ni": {"ang": [3.12, 3.13], "bond_index_ICOBI": [0.14, 0.14]}}, "height_of_its_lowest_N_over_the_outermost_Al_and_Ni_ang": 2.41, "its_most_changed_bonds_free_and_adsorbed_ang": {"Ti–N": [[1.913, 2.208], [1.913, 2.207], [1.913, 1.905], [1.913, 1.905]], "C–N": [[1.442, 1.473], [1.442, 1.473], [1.447, 1.471], [1.447, 1.471]], "C–H": [[1.101, 1.089], [1.101, 1.09], [1.094, 1.089], [1.1, 1.095]]}, "largest_move_in_the_slab_but_for_H_ang": {"Al": 0.35}, "shortest_distance_to_its_periodic_images_ang": 2.95}, "parts_of_the_energy_eV": {"straining_the_slab": 0.49, "straining_the_adsorbate": 2.86, "between_its_periodic_images_without_the_slab": -0.1, "joining_the_two_in_those_shapes": -5.02}, "rVV10's_term_within_the_whole_eV": -1.03, "bader_charges_e": {"net_on_the_adsorbate's_atoms": -0.54, "at_its_closest_bonds_before_and_after": {"adsorbate N (which had bonds to 2 C and 1 Ti)": [-1.22, -1.41], "surface Al": [1.51, 1.89], "adsorbate Ti (which had bonds to 4 N)": [2.07, 1.98], "surface Ni": [-1.8, -1.86]}}, "dipole_of_the_free_adsorbate_debye": 0.01, "work_function_clean_and_covered_eV": [4.87, 3.07], "d_band_centre_of_the_clean_site_from_the_fermi_level_eV": {"Ni": -1.65}, "other_relaxed_structures": [{"binding": "2 of its N are each bonded to 1 Al of the surface; its Ti is bonded to 1 Ni of the surface.", "closest_bonds": ["adsorbate N (which had bonds to 2 C and 1 Ti) to surface Al, 2.08 Å", "adsorbate N (which had bonds to 2 C and 1 Ti) to surface Al, 2.10 Å"], "energy_from_the_same_zero_eV": -1.49}], "structure": {"about": "In Å, from the slab's nearest atom, with z along the outward normal.", "cell_ang": [[11.43, 0.0, 0.0], [-5.715, 8.082, 0.0], [0.0, 0.0, 30.0]], "adsorbate": ["Ti 0.00 2.06 2.33", "C -1.44 1.44 4.83", "N -1.52 1.98 3.48", "C -2.90 2.24 3.13", "H -1.66 2.22 5.58", "H -2.18 0.65 4.96", "H -0.46 1.03 5.04", "H -3.51 1.33 3.24", "H -3.00 2.57 2.10", "H -3.34 3.01 3.79", "C 2.91 1.87 3.11", "N 1.53 2.14 3.47", "C 1.46 2.69 4.81", "H 3.35 1.11 3.78", "H 3.00 1.53 2.08", "H 3.52 2.78 3.20", "H 0.48 3.11 5.03", "H 2.21 3.49 4.93", "H 1.69 1.92 5.57", "C -1.17 -0.81 2.52", "N 0.01 -0.12 1.98", "C 1.17 -0.81 2.56", "H -1.13 -0.85 3.61", "H -1.21 -1.85 2.14", "H -2.09 -0.32 2.22", "H 1.17 -0.71 3.65", "H 1.15 -1.88 2.30", "H 2.11 -0.42 2.18", "C 1.15 4.94 2.51", "N -0.03 4.24 1.98", "C -1.19 4.93 2.56", "H 2.08 4.45 2.22", "H 1.19 5.97 2.13", "H 1.11 4.98 3.61", "H -2.13 4.53 2.18", "H -1.19 4.83 3.65", "H -1.17 6.00 2.30"], "nearest_atoms_of_the_slab": ["Al 0.00 0.00 0.00", "Al -0.02 4.12 0.00", "Ni 1.43 6.11 -0.58", "Ni -1.46 -1.99 -0.58", "Al 2.85 0.05 -0.43", "Al -2.87 4.07 -0.43", "Al -2.87 0.06 -0.41", "Al 2.85 4.06 -0.41", "Ni -1.46 6.11 -0.59", "Ni 1.43 -1.99 -0.59", "Ni 4.29 2.06 -0.55", "Ni -4.31 2.06 -0.54", "Ni 1.34 2.06 -0.48", "Ni -1.37 2.06 -0.48", "Al -0.01 8.11 -0.37", "Al -0.01 -4.00 -0.37"]}}, "as_the_other_functionals_relaxed_it": {"rev-vdW-DF2": {"lattice_longer_by_percent": 0.8, "bond_from_its_N_to_Al_ang": 2.0}, "vdW-DF2": {"lattice_longer_by_percent": 2.8, "binding": "2 of its N are each bonded to 1 Al of the surface.", "bond_from_its_N_to_Al_ang": 2.01}}, "orbital_levels_from_the_vacuum_eV": {"about": "An empty level within 1.2 eV of the vacuum is left out.", "r²SCAN+rVV10": {"free_adsorbate": {"highest_filled": -4.76, "lowest_empty": -1.29}}}, "runs_below": "They are those on the slab with its adsorbate, and any that ran out of memory. The references' had like inputs, and are left out with their warnings. The first steps were stopped after six on purpose, which the DFT code can call a failure.", "run_times": ["run in the DFT code that needed more memory: 79 s on 8 vCPUs (AMD EPYC).", "relaxations with a learned potential, and not DFT (101 atoms): 49 s on one shared H100.", "search for poses with the learned potential PET-MAD-S 1.6.0 and D3 (101 atoms): 1,441 s on 16 vCPUs (AMD EPYC).", "r²SCAN+rVV10 first steps from several poses in the DFT code, 3 runs (101 atoms): 239 to 782 s each on 8 vCPUs (AMD EPYC, Intel Xeon).", "r²SCAN+rVV10 relaxation, 2 runs (101 atoms): 56 to 386 s each on 8 vCPUs (AMD EPYC).", "r²SCAN+rVV10 single point (101 atoms): 825 s on 16 vCPUs (AMD EPYC).", "r²SCAN+rVV10 single point (101 atoms): 625 s on 8 vCPUs (Intel Xeon).", "rev-vdW-DF2 relaxation (101 atoms): 249 s on 8 vCPUs (AMD EPYC).", "rev-vdW-DF2 single point (101 atoms): 234 s on 8 vCPUs (Intel Xeon).", "vdW-DF2 relaxation (101 atoms): 236 s on 8 vCPUs (Intel Xeon).", "vdW-DF2 single point (101 atoms): 76 s on 8 vCPUs (AMD EPYC)."]}